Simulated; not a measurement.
{"formula": "V4O7F5", "space_group": "P1", "property": "orbital make-up of the electronic states", "method": {"name": "r²SCAN+U (U = 1 eV on V), with Löwdin's projections of the states", "program": "our DFT code", "known_error": "In our tests on eleven compounds of Cr to Ni, VASP's U, which acts on other orbitals than our DFT code's, gave the d states 1 to 9 points more of the valence edge, in one made the lowest empty state another band's, and moved the d states' centre up by up to 0.4 eV and the anion's p down by up to 0.6 in the five where those were compared, while another choice of orbitals often changes a share by 10 to 60% of itself."}, "notes": ["Our DFT code projects the states on free atoms' orbitals, made orthogonal by Löwdin's method, and our own script averages over energy, so counts and shares are approximate.", "A shell's centre is the mean energy of the middle 80% of its filled states, over all its element's atoms, and its marks are the means around their 10% and 90% points. Its count includes its share of the bonds, so a formally empty shell has one too.", "What a shell has below the lowest energy that is counted, as in the 2s bands of N, O and F, is left out, so its count can be short.", "Energies are from the valence-band top, and states are counted down to −12 eV. A shell may have gaps between its marks, so its centre is a mean and needn't be a level. Weight in a distant band can pull a mark far out, and the centre too.", "The U lowers the filled states of the shell that it acts on and raises the empty ones, so these figures depend on its size.", "The shares of the highest filled and the lowest empty state are means over any states that are degenerate with them. Those within 0.3 eV can differ, since a flatter band nearby can outweigh that state.", "The rest of the states lies in shells that aren't named, such as most elements' outer s, or in no orbital, as between the atoms. Most metals' empty p shells aren't projected on, so their neighbours' counts and shares take in part of that weight.", "The remaining notes are on the crystal's structure and ground state.", "r²SCAN+U can choose the wrong magnetic order, or give one to a crystal that really has none.", "A U can give moments to a compound with one d electron that really has none, as it does the metal SrVO₃, and VO₂, whose ions really pair."], "caution": "The crystal's structure or ground state is in some doubt; see the notes after the results.", "values": {"filled_shells": {"V 3d": {"electrons_per_atom": 2.8, "centre_eV": -4.53, "lower_mark_eV": -6.3, "upper_mark_eV": -1.6}, "O 2p": {"electrons_per_atom": 4.6, "centre_eV": -3.62, "lower_mark_eV": -5.7, "upper_mark_eV": -1.8}, "F 2p": {"electrons_per_atom": 5.6, "centre_eV": -4.46, "lower_mark_eV": -6.4, "upper_mark_eV": -2.7}}, "shares_within_0.3_eV_of_the_valence_band_top_percent": {"V 3d": 75, "F 2p": 12, "O 2p": 12, "the rest": 2}, "shares_within_0.3_eV_of_the_conduction_band_bottom_percent": {"V 3d": 85, "O 2p": 10, "F 2p": 3, "the rest": 1}, "shares_of_the_highest_filled_state_percent": {"V 3d": 74, "O 2p": 12, "F 2p": 12, "the rest": 2}, "shares_of_the_lowest_empty_state_percent": {"V 3d": 88, "O 2p": 8, "F 2p": 3, "the rest": 1}}, "structure": {"cell": {"a": 5.078, "b": 5.23, "c": 8.812, "alpha": 105.98, "beta": 90.01, "gamma": 118.62}, "sites": [["V", "1a", 0, 0, 0], ["V", "1a", 0.2097, 0.4988, 0.7867], ["V", "1a", 0.4952, -0.0051, 0.5065], ["V", "1a", 0.7622, 0.5656, 0.2662], ["O", "1a", 0.1875, 0.8014, 0.3729], ["O", "1a", 0.198, 0.8123, 0.9438], ["O", "1a", 0.2257, 0.3126, 0.9126], ["O", "1a", 0.6768, 0.8032, 0.4516], ["O", "1a", 0.7022, 0.8022, 0.866], ["O", "1a", 0.8124, 0.7839, 0.1544], ["O", "1a", 0.8583, 0.3066, 0.7039], ["F", "1a", 0.3155, 0.8264, 0.6638], ["F", "1a", 0.3424, 0.2872, 0.204], ["F", "1a", 0.3559, 0.3251, 0.6185], ["F", "1a", 0.7217, 0.3029, 0.4158], ["F", "1a", 0.845, 0.2766, 0.1199]], "relaxed_in": "r²SCAN+U (U = 1 eV on V)", "starting_structure": "a calculated one from the Alexandria database"}, "ground_state": {"method": "r²SCAN+U", "program": "our DFT code", "energy_above_hull_meV_per_atom": 7, "magnetic_order": "antiferromagnetic"}, "notes_on_the_results": {"notes": ["The remaining notes are on the crystal's structure and ground state.", "The electrons with a U may settle in several states, and this is the lowest that a search found in this cell."]}, "run_times": {"this_property": ["Our DFT code, r²SCAN+U single point with density of states (32 atoms, 96 k-points, 539-point k-mesh for the density of states, spin-polarised): 5.5 min on 16 vCPUs (AMD EPYC)."]}}